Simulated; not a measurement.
{"material": "amorphous Be₀.₉Ca₀.₁O₁ on 4H-SiC", "family": "amorphous insulators on GaN and silicon carbide", "design": {"channel": "4H-SiC", "host": "Be", "guest": "Ca", "share": 0.1, "nitrogen": 0}, "what": "one cell of amorphous Be₀.₉Ca₀.₁O₁", "formula": "Be66Ca7O73", "method": "Quenched from the melt with the learned potential PET-MAD, which also gave the vibrations, and relaxed with its cell in r²SCAN (our DFT code). The gap with vibrations is from one snapshot, so its difference from the gap at rest is noisy. A gap is at Γ. It passes over one filled level for every 20 anions, and up to as many empty ones that are spread over fewer than ten atoms. The optical permittivity is from r²SCAN in VASP.", "check_against_measurements": {"summary": "Barriers for holes were compared with 18 photoemission values from three groups, mostly of simple oxides on GaN. A change of insulator within one group's values was 0.63 eV off, against 1.03 eV for predicting no change, but among the metal oxides alone it was hardly better than predicting no change. Barriers for electrons failed the same check (1.6 eV off, no better than no change), and oxynitrides, the interface's own dipole and the other properties are unchecked.", "properties": {"barrier for holes": {"bar": "missed, with an error in a change of 0.63 eV, where 0.5 was allowed and predicting no change gives 1.03", "least_change_taken_as_resolved": "0.65 eV"}}, "failed": {"barrier for electrons": "an error in a change of 1.63 eV, against a bar of 0.50 and 1.60 for predicting no change"}}, "known_limit": "Against 12 measured cases on GaN and SiC, ten of this method's conduction edges were within about 0.8 eV, as often high as low. MgO's was about 3 eV too low, and that of an oxide of Al and Ti 1.5 eV too high. So a change in the barrier for electrons between insulators was no better than predicting none.", "caveats": ["By our own rule, a cell is partly crystallised if its cations' strongest Bragg peak is over half a perfect crystal's. Glassy ones have 0.15 to 0.4 of it, and some lie between.", "The hybrid's gaps of these glasses can miss those of real films by about 2 eV either way. Silica's is 9.9 eV against a measured 8.9 (Afanas'ev and Stesmans, 2000), and MgO's barriers on GaN are 2.3 eV for holes and 0.1 for electrons, against a measured 1.2 and 2.8 (Supardan and colleagues, 2019)."], "quench_ps": 15.3, "partly_crystallised": false, "density_g_cm3": 2.419, "optical_permittivity_zz": 2.665, "gap_ev": {"r2scan": 5.032, "hse06": 6.164, "dielectric_dependent_pbe0": 8.13, "dielectric_dependent_pbe0_with_vibrations": 7.906}, "cations": {"Be": {"anions_around": 3.515, "median_bond_angstrom": 1.598}, "Ca": {"anions_around": 6.571, "median_bond_angstrom": 2.446}}, "largest_force_left_ev_angstrom": 0.021, "structure_from_learned_potential": {"lattice_angstrom": [[11.205, 0.0, 0.0], [0.0, 11.205, 0.0], [0.0, 0.0, 11.205]], "sites_fractional": [["O", 0.7699, 0.4914, 0.5485], ["O", 0.1067, 0.9524, 0.6578], ["Be", 0.4021, 0.1144, 0.9463], ["O", 0.3357, 0.4271, 0.6194], ["Be", 0.3511, 0.5658, 0.3693], ["O", 0.1748, 0.9322, 0.2562], ["Be", 0.3118, 0.2461, 0.2923], ["Be", 0.6854, 0.0602, 0.378], ["Be", 0.6906, 0.0459, 0.1555], ["O", 0.4326, 0.4607, 0.4232], ["Be", 0.5922, 0.2061, 0.0119], ["O", 0.9947, 0.5799, 0.7477], ["Be", 0.917, 0.4553, 0.2315], ["O", 0.7555, 0.6266, 0.7739], ["Be", 0.7998, 0.1019, 0.6501], ["Be", 0.2914, 0.5479, 0.9531], ["O", 0.2374, 0.0351, 0.4625], ["O", 0.2205, 0.4914, 0.4013], ["O", 0.1062, 0.3039, 0.9592], ["O", 0.882, 0.2155, 0.6171], ["O", 0.539, 0.7521, 0.2737], ["Be", 0.9901, 0.6496, 0.5103], ["Be", 0.0724, 0.7016, 0.7196], ["O", 0.3445, 0.1001, 0.2348], ["Be", 0.7476, 0.9282, 0.0163], ["Be", 0.0122, 0.4725, 0.6583], ["O", 0.5294, 0.1406, 0.903], ["Be", 0.538, 0.4064, 0.9083], ["Be", 0.763, 0.626, 0.3041], ["O", 0.5216, 0.7085, 0.0636], ["Be", 0.6191, 0.6484, 0.7611], ["O", 0.9631, 0.183, 0.2125], ["Be", 0.6287, 0.7515, 0.1482], ["O", 0.7376, 0.6611, 0.1724], ["O", 0.3436, 0.7764, 0.193], ["Be", 0.7274, 0.5136, 0.859], ["Be", 0.0976, 0.9553, 0.1299], ["Be", 0.8158, 0.5814, 0.0941], ["Be", 0.4443, 0.6733, 0.1763], ["O", 0.3153, 0.4255, 0.0153], ["Be", 0.5958, 0.0829, 0.8026], ["Ca", 0.0041, 0.4961, 0.9366], ["Be", 0.8916, 0.0595, 0.182], ["Ca", 0.2056, 0.4919, 0.1802], ["O", 0.4652, 0.0164, 0.5527], ["O", 0.5862, 0.5379, 0.8947], ["O", 0.9727, 0.949, 0.1921], ["Ca", 0.5636, 0.1829, 0.5548], ["Be", 0.8431, 0.1423, 0.9668], ["Ca", 0.4618, 0.9227, 0.1119], ["Be", 0.4136, 0.3294, 0.0788], ["O", 0.7382, 0.8991, 0.8836], ["Be", 0.8409, 0.2282, 0.2641], ["Be", 0.9848, 0.9161, 0.698], ["O", 0.7968, 0.4888, 0.9869], ["Be", 0.7642, 0.3616, 0.0437], ["Be", 0.256, 0.3091, 0.9547], ["O", 0.9436, 0.8007, 0.7712], ["O", 0.9968, 0.4809, 0.5132], ["Be", 0.4712, 0.5386, 0.8053], ["Be", 0.2202, 0.1725, 0.4902], ["O", 0.3934, 0.9165, 0.3752], ["O", 0.4269, 0.3063, 0.225], ["O", 0.824, 0.3007, 0.3953], ["O", 0.016, 0.96, 0.4386], ["Be", 0.1014, 0.0263, 0.5323], ["O", 0.9768, 0.6868, 0.3729], ["Be", 0.0636, 0.1683, 0.9826], ["Be", 0.8265, 0.2073, 0.4943], ["O", 0.381, 0.6129, 0.8761], ["Be", 0.7723, 0.6257, 0.5218], ["O", 0.1782, 0.7668, 0.7938], ["O", 0.7713, 0.0915, 0.2679], ["O", 0.3512, 0.6937, 0.4243], ["Be", 0.0889, 0.4579, 0.4067], ["O", 0.6423, 0.9193, 0.4045], ["O", 0.9602, 0.1334, 0.9077], ["Be", 0.344, 0.9572, 0.5118], ["Ca", 0.3242, 0.6592, 0.6282], ["O", 0.5811, 0.3786, 0.5761], ["Be", 0.2276, 0.9697, 0.9908], ["Be", 0.8775, 0.6699, 0.7218], ["O", 0.3007, 0.2645, 0.4341], ["Be", 0.4755, 0.432, 0.279], ["O", 0.0342, 0.4012, 0.2878], ["O", 0.8279, 0.5061, 0.3307], ["O", 0.1694, 0.6071, 0.9739], ["Be", 0.5131, 0.988, 0.4171], ["O", 0.3363, 0.2112, 0.0243], ["O", 0.551, 0.116, 0.361], ["O", 0.4005, 0.5489, 0.229], ["O", 0.3299, 0.8738, 0.6363], ["Be", 0.6991, 0.4239, 0.6414], ["O", 0.1024, 0.1731, 0.5563], ["O", 0.746, 0.2474, 0.958], ["O", 0.1685, 0.8478, 0.0322], ["O", 0.1498, 0.0718, 0.0549], ["Be", 0.4912, 0.1638, 0.2395], ["Be", 0.1215, 0.3014, 0.817], ["Be", 0.3372, 0.3599, 0.7386], ["O", 0.665, 0.8943, 0.1199], ["Be", 0.3136, 0.4006, 0.477], ["O", 0.5505, 0.9632, 0.7552], ["Ca", 0.162, 0.77, 0.4037], ["Be", 0.1726, 0.7397, 0.931], ["Be", 0.0085, 0.6563, 0.2422], ["O", 0.1087, 0.6935, 0.5829], ["O", 0.0448, 0.3514, 0.7165], ["Be", 0.613, 0.8686, 0.829], ["Be", 0.7306, 0.266, 0.8158], ["Be", 0.7415, 0.3938, 0.3013], ["Be", 0.404, 0.7832, 0.3278], ["O", 0.8041, 0.0478, 0.0591], ["O", 0.3519, 0.988, 0.9514], ["O", 0.195, 0.2587, 0.2105], ["Be", 0.0447, 0.959, 0.3084], ["Be", 0.0132, 0.2431, 0.6302], ["Be", 0.5084, 0.6682, 0.9345], ["Be", 0.0635, 0.2715, 0.239], ["O", 0.6122, 0.4183, 0.3231], ["O", 0.5747, 0.1223, 0.1286], ["Be", 0.2067, 0.8712, 0.7035], ["O", 0.9469, 0.5644, 0.1433], ["Be", 0.8353, 0.8881, 0.7902], ["O", 0.5183, 0.5821, 0.6777], ["Be", 0.2858, 0.0015, 0.321], ["Be", 0.5622, 0.4306, 0.4479], ["O", 0.6951, 0.1541, 0.7391], ["Be", 0.2122, 0.7833, 0.1598], ["O", 0.8718, 0.697, 0.5805], ["O", 0.2555, 0.2856, 0.8106], ["Be", 0.2532, 0.1559, 0.1296], ["O", 0.1361, 0.6858, 0.2149], ["Be", 0.4523, 0.9408, 0.6659], ["O", 0.5456, 0.3388, 0.0238], ["Be", 0.4793, 0.4475, 0.6456], ["O", 0.5592, 0.7498, 0.8313], ["Be", 0.8628, 0.4409, 0.4562], ["O", 0.7145, 0.6941, 0.4153], ["O", 0.7248, 0.3942, 0.7735], ["O", 0.7431, 0.0991, 0.5046], ["Ca", 0.8375, 0.8772, 0.4788], ["O", 0.8043, 0.3484, 0.1778], ["O", 0.4613, 0.3942, 0.7903], ["O", 0.8575, 0.9735, 0.6805], ["Be", 0.6261, 0.7891, 0.3695]]}, "structure_after_r2scan": {"lattice_angstrom": [[11.393, 0.015, -0.1], [0.015, 11.109, -0.043], [-0.1, -0.043, 11.083]], "sites_fractional": [["O", 0.7743, 0.494, 0.5493], ["O", 0.1044, 0.9546, 0.6606], ["Be", 0.4023, 0.11, 0.9449], ["O", 0.3407, 0.4266, 0.6179], ["Be", 0.3522, 0.5651, 0.3696], ["O", 0.1728, 0.9281, 0.2545], ["Be", 0.3093, 0.2426, 0.2908], ["Be", 0.6819, 0.0626, 0.3819], ["Be", 0.6895, 0.0464, 0.1584], ["O", 0.4335, 0.4571, 0.4216], ["Be", 0.5888, 0.2062, 0.0158], ["O", 0.9936, 0.5816, 0.7478], ["Be", 0.9168, 0.4571, 0.2317], ["O", 0.7544, 0.6306, 0.7723], ["Be", 0.8017, 0.1031, 0.6542], ["Be", 0.2935, 0.5449, 0.9484], ["O", 0.2329, 0.0327, 0.4626], ["O", 0.2214, 0.4913, 0.4007], ["O", 0.1115, 0.3004, 0.9534], ["O", 0.8835, 0.2166, 0.621], ["O", 0.537, 0.7525, 0.2759], ["Be", 0.9903, 0.6548, 0.5086], ["Be", 0.0729, 0.7016, 0.7198], ["O", 0.3402, 0.0975, 0.2339], ["Be", 0.7451, 0.926, 0.0189], ["Be", 0.0132, 0.475, 0.6558], ["O", 0.5288, 0.1372, 0.9049], ["Be", 0.5386, 0.4058, 0.9115], ["Be", 0.7624, 0.6284, 0.3028], ["O", 0.5171, 0.7088, 0.0631], ["Be", 0.6192, 0.6495, 0.7587], ["O", 0.9615, 0.1814, 0.2156], ["Be", 0.6259, 0.7504, 0.1475], ["O", 0.7359, 0.6623, 0.1698], ["O", 0.3423, 0.7765, 0.1939], ["Be", 0.7278, 0.5151, 0.8578], ["Be", 0.0961, 0.9527, 0.1243], ["Be", 0.8163, 0.5848, 0.0919], ["Be", 0.4415, 0.6733, 0.1758], ["O", 0.3166, 0.423, 0.0133], ["Be", 0.5999, 0.0809, 0.8065], ["Ca", 0.0048, 0.4937, 0.9345], ["Be", 0.8911, 0.0575, 0.1823], ["Ca", 0.2063, 0.4901, 0.1776], ["O", 0.4577, 0.0229, 0.5573], ["O", 0.5876, 0.5373, 0.895], ["O", 0.973, 0.9465, 0.1856], ["Ca", 0.5666, 0.1816, 0.5659], ["Be", 0.8394, 0.1428, 0.9705], ["Ca", 0.4608, 0.9231, 0.118], ["Be", 0.4121, 0.3273, 0.0782], ["O", 0.7387, 0.8955, 0.8844], ["Be", 0.8419, 0.2286, 0.2672], ["Be", 0.9851, 0.9187, 0.7041], ["O", 0.7981, 0.4901, 0.9852], ["Be", 0.7676, 0.3636, 0.0435], ["Be", 0.2588, 0.3055, 0.9515], ["O", 0.9454, 0.8028, 0.778], ["O", 0.998, 0.4811, 0.5113], ["Be", 0.4757, 0.5345, 0.8018], ["Be", 0.2163, 0.172, 0.4889], ["O", 0.392, 0.9179, 0.377], ["O", 0.4241, 0.3043, 0.2258], ["O", 0.8244, 0.3021, 0.3972], ["O", 0.0138, 0.9605, 0.436], ["Be", 0.0986, 0.0263, 0.5317], ["O", 0.9787, 0.6904, 0.3711], ["Be", 0.0638, 0.1668, 0.978], ["Be", 0.8255, 0.2091, 0.4974], ["O", 0.3813, 0.6074, 0.8683], ["Be", 0.7754, 0.6291, 0.5225], ["O", 0.1792, 0.7665, 0.7933], ["O", 0.7707, 0.0894, 0.2729], ["O", 0.3526, 0.693, 0.4279], ["Be", 0.0908, 0.4582, 0.4063], ["O", 0.6363, 0.9216, 0.4116], ["O", 0.9541, 0.1344, 0.9127], ["Be", 0.341, 0.9596, 0.5141], ["Ca", 0.3256, 0.6593, 0.6367], ["O", 0.5865, 0.3787, 0.572], ["Be", 0.2279, 0.9659, 0.9876], ["Be", 0.8777, 0.6723, 0.7234], ["O", 0.2965, 0.2624, 0.4325], ["Be", 0.4742, 0.4322, 0.2761], ["O", 0.0342, 0.4017, 0.2859], ["O", 0.8282, 0.5087, 0.3301], ["O", 0.1723, 0.6027, 0.9697], ["Be", 0.5089, 0.9911, 0.4216], ["O", 0.3365, 0.2072, 0.0226], ["O", 0.5492, 0.1197, 0.3662], ["O", 0.3987, 0.5484, 0.2276], ["O", 0.328, 0.8764, 0.6399], ["Be", 0.7027, 0.4257, 0.6388], ["O", 0.0997, 0.1746, 0.5532], ["O", 0.7443, 0.2493, 0.96], ["O", 0.1678, 0.8455, 0.0307], ["O", 0.1498, 0.0693, 0.0498], ["Be", 0.4926, 0.1678, 0.2426], ["Be", 0.1293, 0.303, 0.8112], ["Be", 0.344, 0.3574, 0.7366], ["O", 0.6618, 0.8943, 0.1209], ["Be", 0.3143, 0.399, 0.475], ["O", 0.5541, 0.9625, 0.7537], ["Ca", 0.1645, 0.7672, 0.4056], ["Be", 0.1732, 0.7374, 0.9306], ["Be", 0.0103, 0.6587, 0.2401], ["O", 0.1087, 0.6933, 0.5833], ["O", 0.0485, 0.3541, 0.7147], ["Be", 0.6149, 0.8664, 0.8285], ["Be", 0.7329, 0.2675, 0.8174], ["Be", 0.7406, 0.3972, 0.2995], ["Be", 0.4037, 0.7824, 0.3308], ["O", 0.7996, 0.0478, 0.0615], ["O", 0.3511, 0.9836, 0.9514], ["O", 0.1926, 0.2579, 0.2065], ["Be", 0.0438, 0.9553, 0.3052], ["Be", 0.013, 0.2451, 0.628], ["Be", 0.5069, 0.668, 0.9323], ["Be", 0.0631, 0.2697, 0.2387], ["O", 0.612, 0.4217, 0.3178], ["O", 0.5745, 0.1238, 0.1334], ["Be", 0.2054, 0.8729, 0.7042], ["O", 0.9454, 0.5672, 0.1423], ["Be", 0.8371, 0.8893, 0.7936], ["O", 0.5206, 0.5803, 0.6744], ["Be", 0.2828, 0.9995, 0.3202], ["Be", 0.5629, 0.4292, 0.4435], ["O", 0.6975, 0.1524, 0.7436], ["Be", 0.2114, 0.7849, 0.1626], ["O", 0.8749, 0.7016, 0.5805], ["O", 0.2605, 0.2845, 0.8056], ["Be", 0.2514, 0.1531, 0.1261], ["O", 0.1371, 0.6839, 0.2137], ["Be", 0.4494, 0.9436, 0.6699], ["O", 0.5421, 0.3387, 0.0276], ["Be", 0.4829, 0.4464, 0.6381], ["O", 0.5568, 0.7493, 0.8294], ["Be", 0.8648, 0.4424, 0.4562], ["O", 0.7162, 0.6974, 0.4152], ["O", 0.7288, 0.3951, 0.7718], ["O", 0.7425, 0.1012, 0.5087], ["Ca", 0.8372, 0.8829, 0.4777], ["O", 0.8056, 0.3489, 0.1783], ["O", 0.4679, 0.3888, 0.7884], ["O", 0.8588, 0.9744, 0.6831], ["Be", 0.6236, 0.7902, 0.3734]]}, "run_times": ["r²SCAN and HSE06 on the channel's crystal in our DFT code (8 atoms): 8 s on 16 vCPUs (Intel Xeon).", "melt, quench and vibrations of the glass with PET-MAD, 6 runs (146 atoms): 3,150 to 4,422 s each on 4 vCPUs (AMD EPYC).", "r²SCAN relaxation of the glass in our DFT code, 6 runs (146 atoms): 110 to 325 s each on 16 vCPUs (Intel Xeon).", "levels of the glass in our DFT code, once with HSE06 and twice with dielectric-dependent PBE0, 6 runs (146 atoms): 280 to 797 s each on 16 vCPUs (Intel Xeon).", "melt and quench of the insulator on the channel with PET-MAD, 10 runs (318 atoms): 688 to 2,479 s each on 16 vCPUs (AMD EPYC, Intel Xeon).", "r²SCAN relaxation of the stack in our DFT code, 10 runs (414 atoms): 169 to 435 s each on 16 vCPUs (Intel Xeon)."]}